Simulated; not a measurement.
{"fragment": "CHCCHCHCC", "formula": "C6H3", "face": "IrSi(011)", "about": "Part of a network of reactions for the thermal atomic layer deposition of IrSi on itself. The slab was cut from the crystal at rev-vdW-DF2's lattice (a = 5.556, b = 3.295, c = 6.265 Å), and is 7.4 Å thick, with its lowest 50% of atoms held and Si outermost. In rev-vdW-DF2 it had the lowest surface energy, by only 1 to 3%, of 38 endings of 9 low-index faces that aren't polar, each in its smallest cell, at chemical potentials midway between those of the film's equilibria with its two neighbouring solids. In rev-vdW-DF2's tests of this slab with Cl, CO and an adatom, a finer k-mesh than the energies' moved an energy of adsorption by up to 0.03 eV (1.6%), and more held layers by 0.07 eV (4.1%), where the percentages are of those energies' mean size.", "method": "Plane-wave PAW DFT. rev-vdW-DF2 made the structures and vibrations, from starts that learned potentials proposed, and r²SCAN+rVV10, optB88-vdW and RPBE are single points on those structures. optB88-vdW is close kin to rev-vdW-DF2, so their agreement shows little, and RPBE has no dispersion, so it binds large fragments too weakly. A star marks what is adsorbed. Each fragment is alone in its cell on a clean face, where a film that grows is crowded and rough. Energies are electronic, with no zero-point energy unless they say so. The slab is Ir48Si48, with its lowest 48 atoms held, in a cell of 1.57 nm² by 25 Å, with a dipole correction. Its k-mesh is 2×2 shifted for structures and 2×2 shifted for energies, which are extrapolated from a Gaussian smearing of 0.2 eV. Each energy had a search for lower electronic states. rev-vdW-DF2's also tested for a magnet, and the other methods have spin only where it found one. Free molecules and solids were relaxed in rev-vdW-DF2 too, in cells and meshes of their own, and each method has one cutoff for them and the slab. Atoms count as bonded within 1.22 times the sum of their covalent radii plus 0.1 Å, and hollows of different stacking aren't told apart. Wavenumbers are with the slab held still, so by the reduced mass the stretch of a bond to one of its atoms is too low, by up to about half where that atom is much the lighter.", "search": "The learned potential PET-MAD relaxed 112 starts, which were made by docking it at random sites. It then tried 96 changes to the lowest. Another learned potential relaxed 144 more starts. DFT relaxed 5 of the proposed structures.", "known_errors": ["Against 9 binding energies of H, O and small molecules on Ru, Rh and Ir, derived from measurements, the mean absolute error was 0.33 eV (29% of the mean size) in rev-vdW-DF2, 0.49 (43%) in r²SCAN+rVV10, 0.33 (29%) in optB88-vdW and 0.29 (25%) in RPBE. In rev-vdW-DF2, all of them were too strong. RPBE's error is mostly that of NH₃ and two alkanes, which it binds too weakly or not at all. In rev-vdW-DF2, 7 differences between them of over 0.2 eV (0.61 on average) were 25% off, and 100% had the right sign. So rev-vdW-DF2 missed our pass mark (0.2 eV and 25%, with differences under 50% off and 85% right in sign). Trends between faces are barely tested. No measured case had a halogen, a precursor or a large ligand, or was on Mo or a compound.", "A random 75 early fragments were searched again, about three times as hard and from another seed. In rev-vdW-DF2 that found a state over 0.1 eV lower (3% of a mean formation energy) in 6 of them, by at most 0.8 eV. The larger ones among them had had about 50 to 65 starts on PET-MAD, where later ones have 112."], "first_starts_that_became_something_else_on_PET-MAD": {"cyclo[C(CH)CCCHCH]*": 1, "cyclo[CCCHCCHCH]*": 1}, "formation_energy_eV": {"reaction": "6 CH4(g) → CHCCHCHCC* + 10.5 H2(g)", "rev-vdW-DF2": 8.58, "r²SCAN+rVV10": 9.2, "optB88-vdW": 8.72, "RPBE": 10.31, "range": "1.73 eV, 19% of their mean size (0.62 eV without RPBE)", "signs": "agree"}, "in_rev-vdW-DF2": {"bonded": "C to 2 Ir and 1 Si; C to 1 Ir and 1 Si; C to 1 Ir; C to 1 Si", "bonds_to_the_slab_Å": {"C1–Si(s)": [1.81], "C1–Ir(s)": [2.1, 2.22], "C2–Si(s)": [1.86], "C2–Ir(s)": [2.21], "C7–Ir(s)": [2.12], "C8–Si(s)": [1.82]}, "own_bonds_Å": {"C1–C2": 1.44, "C2–C3": 1.45, "C3–H4": 1.1, "C3–C5": 1.35, "C5–H6": 1.1, "C5–C7": 1.46, "C7–C8": 1.36, "C8–H9": 1.09}, "bader_charge_e": -2.5, "bader_charges_e": {"C1": -0.98, "C2": -0.71, "C3": -0.01, "H4": 0.04, "C5": -0.0, "H6": 0.03, "C7": -0.15, "C8": -0.76, "H9": 0.04}, "work_function_eV": {"clean": 4.95, "with_it": 4.68}, "d_band_centre_of_the_bonded_atoms_when_clean_eV": -2.1, "largest_move_of_a_slab_atom_Å": 0.53, "poses_and_their_eV_above_it_on_the_structures_mesh": [["C to 2 Ir and 1 Si; C to 1 Ir and 1 Si; C to 1 Ir; C to 1 Si", 0.0], ["C to 2 Ir and 1 Si; C to 1 Ir; C to 1 Ir and 1 Si (×2)", 0.04], ["C to 2 Ir and 1 Si; C to 1 Ir and 1 Si; C to 1 Ir; C to 1 Si", 0.09], ["C to 1 Si (×2); C to 1 Ir", 0.2]], "structure_Å": "C1 0.00 0.00 0.81; C2 -0.39 1.32 1.24; C3 -1.12 1.79 2.40; H4 -0.55 1.77 3.34; C5 -2.38 2.27 2.45; H6 -2.73 2.60 3.44; C7 -3.45 2.26 1.45; C8 -4.68 1.81 1.83; H9 -4.92 1.47 2.84; Ir(s) 1.21 -0.03 -0.90; Ir(s) -1.39 0.88 -0.68; Si(s) -0.91 -1.47 0.26; Si(s) 0.72 2.25 0.06; Ir(s) -3.35 2.86 -0.58; Si(s) -5.48 1.68 0.20"}, "run_times": ["a search for a fragment's poses with the learned potential PET-MAD (105 atoms): 736 s on 16 vCPUs (AMD EPYC).", "relaxations with a learned potential, and not DFT (105 atoms): 12 s on one shared H100.", "rev-vdW-DF2 relaxation of a slab, 6 runs (96 to 105 atoms): 55 to 349 s each on 16 vCPUs (AMD EPYC, Intel Xeon).", "rev-vdW-DF2 single point on a slab, with a search for lower electronic states, 4 runs (96 to 105 atoms): 29 to 420 s each on 16 vCPUs (AMD EPYC).", "r²SCAN+rVV10 single point on a slab, with a search for lower electronic states, 2 runs (96 to 105 atoms): 116 to 292 s each on 16 vCPUs (AMD EPYC, Intel Xeon).", "optB88-vdW single point on a slab, with a search for lower electronic states, 2 runs (96 to 105 atoms): 31 to 44 s each on 16 vCPUs (AMD EPYC).", "RPBE single point on a slab, with a search for lower electronic states, 2 runs (96 to 105 atoms): 21 to 33 s each on 16 vCPUs (AMD EPYC).", "rev-vdW-DF2 force constants of an adsorbate by finite differences in the DFT code, 2 runs (105 atoms): 748 to 903 s each on 16 vCPUs (Intel Xeon)."]}